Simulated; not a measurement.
{"formula": "Cs2TiOF4", "space_group": "Cmcm", "property": "Bader charges", "method": {"name": "r²SCAN, with Bader's analysis of the density", "program": "our DFT code", "known_error": "In our tests on over 100 crystals, our DFT code's and VASP's mean charges of an element differed by 0.01 e in the median, and by about 0.3 e at most, in perchlorates, where our DFT code's match a calculation with all the electrons."}, "notes": ["A Bader charge is not an oxidation state: in a salt it's usually smaller, and in an alloy it also counts how the atoms share the space.", "Our own script averages the atoms' charges, and gives any maximum of the density on a bond between two like atoms of a non-metal or metalloid to those atoms.", "The remaining notes are on the crystal's structure and ground state.", "In a wide-gap oxide of Ti, V, Nb, Ta, Mo or W, the gap in r²SCAN is typically 0 to 15% below the measured edge of absorption, by our tests."], "structure": {"cell": {"a": 6.348, "b": 15.018, "c": 7.025}, "sites": [["Cs", "4c", 0, 0.0482, 0.25], ["Cs", "4c", 0, 0.7377, 0.25], ["Ti", "4c", 0, 0.3648, 0.25], ["O", "4c", 0, 0.2537, 0.25], ["F", "16h", 0.2084, 0.3944, 0.0648]], "relaxed_in": "r²SCAN", "starting_structure": "a calculated one from the Open Quantum Materials Database"}, "values": {"mean_charges_e": {"Cs": 0.92, "Ti": 2.32, "O": -1.06, "F": -0.78}, "mean_basin_volumes_Å3": {"Cs": 34.5, "Ti": 7.9, "O": 18.6, "F": 16.9}}, "ground_state": {"method": "r²SCAN", "program": "our DFT code", "energy_above_hull_meV_per_atom": 18, "magnetic_order": "none"}, "notes_on_the_results": {"notes": ["The basins leave out 3% of the cell, where the density is under 0.001 electrons per bohr³."]}, "run_times": {"this_property": ["Our DFT code, r²SCAN single point with Bader charges (16 atoms, 120 k-points): 30 s on 4 vCPUs (Intel Xeon)."]}}